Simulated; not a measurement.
{"formula": "SmCoAsO", "space_group": "P4/nmm", "property": "magnetic moments under pressure", "method": {"name": "r²SCAN, from cells of slightly less and more volume with the shape and atoms relaxed, at 0 K", "program": "our DFT code", "known_error": "In our tests of r²SCAN on three strongly magnetic metals, the net moment's fall with pressure was within 12% of the measured one in two of them, but three times too small in YFe₂, and in 29 crystals whose d ln m/d ln V was 1 or more, another meta-GGA found no magnetic order in half, and typically differed by a factor of two in the rest; none of those tests used our PAW files with 4f in the core."}, "notes": ["The remaining notes are on the crystal's structure and ground state.", "Sm is calculated as trivalent, with its 4f electrons held in the core, so their moment and levels are left out. Its PAW file is pslibrary's, regenerated with an added f projector that was set by agreement with VASP.", "r²SCAN can give a metal moments that are too large, or that the real one lacks, and can choose the wrong order."], "caution": "The crystal's structure or ground state is in some doubt; see the notes after the results.", "structure": {"origin_choice": 2, "cell": {"a": 3.961, "c": 8.166}, "sites": [["Sm", "2c", 0.25, 0.25, 0.358], ["Co", "2a", 0.75, 0.25, 0], ["As", "2c", 0.25, 0.25, 0.8557], ["O", "2b", 0.75, 0.25, 0.5]], "relaxed_in": "r²SCAN", "starting_structure": "a calculated one from the Materials Project"}, "values": {"log_moment_slope_with_log_volume": 0.46, "hydrostatic_bulk_modulus_GPa": 104}, "ground_state": {"method": "r²SCAN", "program": "our DFT code", "energy_above_hull_meV_per_atom": 0, "magnetic_order_without_4f_moments": "ferromagnetic", "kind_of_order_is_decided_in_this_method": false}, "notes_on_the_results": {"notes": ["With 2% less and more volume (steps of 0.02 in ln V), and the shape and atoms relaxed, in the same magnetic order, the pressure changes by +2.18 and −1.99 GPa, which is a bulk modulus of 104 GPa. Each 1% of volume changes a by 0.23% and c by 0.55%.", "The integral of the spin density's size, which is 0.17 μB per atom, changes by −0.94% when squeezed and by +0.91% when stretched, so d ln m/d ln V is 0.46. The net moment changes by −0.004 and +0.003 μB per formula unit.", "The remaining notes are on the crystal's structure and ground state.", "The magnetic order is undecided, since the lowest states are too close to rank with confidence."]}, "run_times": {"this_property": ["Our DFT code, r²SCAN relaxation in a fixed cell, 5 runs (8 atoms, 648 k-points, spin-polarised): from 14 s to 27 s (both of those: 3 steps) on 16 vCPUs, summing to 91 s."]}}